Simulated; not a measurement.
{"formula": "Nb4Pt5Ge5", "space_group": "I-4", "property": "relaxed structure and formation energy", "method": {"name": "r²SCAN", "program": "dft", "known_error": "On alloys and other crystals with few anions or none in our tests, it missed measured formation enthalpies by 0.05 eV per atom and volumes by 1.5% on average. Its competing phases and elements may have used any of our builds. Put on one zero, their energies agreed within 0.13 meV per atom in nine of ten, but about one magnetic run in fifty ended in another state."}, "notes": ["A learned potential took the relaxation's first steps, and DFT finished it. No distortion of lower symmetry was looked for, except any that an order of spins or orbitals brings, so the crystal may be unstable against one.", "The values with spin–orbit coupling rest on a further run, with no atom moved. All the others leave it out.", "The hull is built from a list of measured and predicted phases of these elements, in the same method. Most of those were relaxed by a learned potential and then loosely by DFT, which in a few left the potential's cell as it was.", "In our tests the cohesive energies of 22 transition metals missed by 0.4 eV per atom on average, and a compound carries its elements' errors in proportion.", "A label such as Pt1 counts that element's sites, in the structure's order.", "The formation energy is relative to bcc Nb, fcc Pt and diamond Ge.", "Our list of phases has no other structure of this formula, so none was compared.", "In an intermetallic compound, boride, carbide or silicide of a transition metal, the gap in r²SCAN can be too wide as well as too narrow."], "values": {"formation_energy_eV_per_atom": -0.566, "energy_above_hull_meV_per_atom": 2, "cohesive_energy_eV_per_atom": 5.82, "band_gap_eV": 0.99, "gap_is_direct": false, "least_direct_gap_eV": 1.22, "density_g_per_cm3": 10.5, "volume_Å3_per_atom": 19.31, "magnetic_order": "none", "formation_energy_with_spin_orbit_eV_per_atom": -0.564, "band_gap_with_spin_orbit_eV": 0.98, "least_direct_gap_with_spin_orbit_eV": 1.15, "dimensions_of_bonding": 3, "is_polar": false, "nearest_neighbours_Å": {"Nb–Pt": 2.55, "Pt–Ge": 2.57}, "neighbours": {"Nb": "4 Pt (2 at 2.55, 1 at 2.57 and 1 at 2.60 Å) and 6 Ge at 2.98 to 3.15 Å", "Pt1": "4 Nb at 2.60 Å and 4 Ge at 2.67 Å", "Pt2": "3 Nb (2 at 2.55 and 1 at 2.57 Å) and 4 Ge (2 at 2.57, 1 at 2.59 and 1 at 2.64 Å)", "Ge1": "4 Pt at 2.64 Å and 4 Nb at 2.99 Å", "Ge2": "4 Pt (2 at 2.57, 1 at 2.59 and 1 at 2.67 Å) and 5 Nb at 2.98 to 3.15 Å"}, "lowest_mixture_of_other_formulas": [{"formula": "NbPtGe", "space_group": "Pnma", "share_of_atoms": 0.857, "formation_energy_eV_per_atom": -0.583, "structure_is_from": "the Materials Project"}, {"formula": "PtGe", "space_group": "Pnma", "share_of_atoms": 0.143, "formation_energy_eV_per_atom": -0.471, "structure_is_from": "the Materials Project"}], "energy_above_that_mixture_meV_per_atom": 2}, "structure": {"cell": {"a": 9.469, "c": 6.031}, "sites": [["Nb", "8g", 0.0994, 0.2004, 0.2502], ["Pt", "2a", 0, 0, 0], ["Pt", "8g", 0.1053, 0.7104, 0.4859], ["Ge", "2c", 0, 0.5, 0.25], ["Ge", "8g", 0.0917, 0.2156, 0.7537]], "relaxed_in": "r²SCAN", "before_relaxation": {"source": "a calculated one from the Open Quantum Materials Database", "space_group": "I-4", "cell": {"a": 9.544, "c": 6.066}, "sites": [["Nb", "8g", 0.0996, 0.2004, 0.2497], ["Pt", "2a", 0, 0, 0], ["Pt", "8g", 0.1047, 0.7103, 0.4863], ["Ge", "2c", 0, 0.5, 0.25], ["Ge", "8g", 0.092, 0.2154, 0.7542]]}}, "notes_on_the_results": {"notes": ["No moments survive from a start with parallel spins.", "The band gap is indirect, from a point near k = (0, 0, 0.55) to the zone-boundary point k = (0.5, 0.5, 0). The least direct gap lies at the zone-boundary point k = (0.5, 0.5, 0). Here k is in the reciprocal axes of the conventional cell."]}, "run_times": {"relaxation_and_ground_state": ["The learned potential PET-MAD, first guess at the structure, which DFT may not use (14 atoms): 19 s on 4 vCPUs (Intel Xeon).", "r²SCAN single point, 3 runs (14 atoms): from 15 s (32 k-points) to 34 s (32 k-points, spin-polarised) on 4 vCPUs (Intel Xeon), summing to 78 s.", "r²SCAN relaxation (14 atoms, 32 k-points, 6 steps): 32 s on 4 vCPUs (Intel Xeon).", "r²SCAN relaxation (14 atoms, 81 k-points, 2 steps): 8 s on 16 vCPUs (AMD EPYC).", "r²SCAN single point with band energies, 3 runs (14 atoms, 32 k-points): from 37 s (bands at 45 k-points) to 41 s (bands at 25 k-points) on 4 vCPUs (Intel Xeon), summing to 1.9 min.", "r²SCAN+SOC single point with band energies (14 atoms, 32 k-points, bands at 9 k-points): 12 s on 16 vCPUs (AMD EPYC).", "Together these used 22 vCPU-minutes."]}}